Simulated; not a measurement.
{"formula": "Sr2HfTcO6", "space_group": "Fm-3m", "property": "effective masses", "method": {"name": "r²SCAN without spin–orbit coupling or phonons, as the bare bands' conductivity masses, averaged over each edge's carriers at 300 K", "program": "The DFT code and BoltzTraP2 26.3.1", "known_error": "We have no test on magnets, whose masses depend strongly on the functional."}, "notes": ["The distance to the next band is the least at one k-point, among the states within 0.1 eV of the edge.", "The masses are averaged over magnetic domains.", "The moments are held in their order, which a real crystal may have lost at 300 K. Another order, even of nearly the same energy, can halve or double a heavy mass.", "The remaining notes are on the crystal's structure and ground state.", "r²SCAN can choose the wrong magnetic order, or give one to a crystal that really has none."], "caution": "Some of these results are doubtful; see the notes after them.", "structure": {"cell": {"a": 8.082}, "sites": [["Sr", "8c", 0.25, 0.25, 0.25], ["Hf", "4a", 0, 0, 0], ["Tc", "4b", 0.5, 0.5, 0.5], ["O", "24e", 0.2536, 0, 0]], "relaxed_in": "r²SCAN", "starting_structure": "a calculated one from the Alexandria database"}, "values": {"electron_mass_mₑ": 0.64, "electron_density_of_states_mass_mₑ": 1.7, "effective_density_of_conduction_states_at_300_K_per_cm3": 5.6e+19, "distance_to_the_next_conduction_band_of_its_spin_eV": 0.72, "hole_mass_mₑ": 1.7, "hole_density_of_states_mass_mₑ": 3.2, "effective_density_of_valence_states_at_300_K_per_cm3": 1.4e+20, "distance_to_the_next_valence_band_of_its_spin_eV": 0.4}, "ground_state": {"method": "r²SCAN", "program": "dft", "energy_above_hull_meV_per_atom": 20, "magnetic_order": "antiferromagnetic"}, "notes_on_the_results": {"notes": ["The gap of these bands, 0.98 eV, is well under HSE06's, 2.22, so their edges may be other states than the real ones, or have other shapes.", "The magnetic cell is twice as large as the crystal's primitive cell. That folds the bands, so the next band can be the same one, brought from another wavevector.", "The remaining notes are on the crystal's structure and ground state.", "Without a U, the gap in r²SCAN of a compound with moments on an open d shell can be several times too narrow."]}, "run_times": {"this_property": ["r²SCAN single point with band energies, 6 runs (20 atoms, 150 k-points, spin-polarised): from 14 s (bands at 1 k-point) to 52 s (bands at 320 k-points) on 16 vCPUs, summing to 3.0 min.", "BoltzTraP2, band interpolation and Boltzmann transport (20 atoms, 6 bands, 405 irreducible k-points): 4 s on 4 vCPUs (AMD EPYC).", "Together these used 47 vCPU-minutes."]}}